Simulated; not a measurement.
{"formula": "Sr2PtAl", "space_group": "R3m", "property": "electric field gradients and quadrupole couplings", "method": {"name": "r²SCAN+rVV10", "program": "dft", "known_error": "These runs use's own PAW data, which differ from the ground state's."}, "notes": ["The gradients are for atoms at rest. Vzz is the tensor's principal value of largest size. A coupling is the size of eQVzz/h, for the isotope's tabulated quadrupole moment Q (Stone, IAEA, INDC(NDS)-0833, 2021). A site's number counts its element's sites in the structure's order.", "Spin–orbit coupling is left out, which can move the gradients at and beside Pt. In our tests it moved some heavy elements' by next to nothing, and Bi's in Bi₂Se₃ by over half.", "We haven't compared a gradient at Pt with measurement, so the known error doesn't cover it."], "caution": "Some of these results are doubtful; see the notes after them.", "values": {"sites": {"Sr1": {"Vzz_1e21_V_per_m2": -2.27, "asymmetry": 0.0, "isotope": "87Sr", "quadrupole_coupling_size_MHz": 16.7, "highest_NQR_line_MHz": 2.79}, "Sr2": {"Vzz_1e21_V_per_m2": -2.08, "asymmetry": 0.0, "isotope": "87Sr", "quadrupole_coupling_size_MHz": 15.4, "highest_NQR_line_MHz": 2.56}, "Pt": {"Vzz_1e21_V_per_m2": 12.4, "asymmetry": 0.0, "Vzz_axis": "along c"}, "Al": {"Vzz_1e21_V_per_m2": 3.33, "asymmetry": 0.0, "isotope": "27Al", "quadrupole_coupling_size_MHz": 11.8, "highest_NQR_line_MHz": 3.54}}}, "structure": {"cell": {"a": 4.325, "c": 24.858}, "sites": [["Sr", "3a", 0, 0, 0], ["Sr", "3a", 0, 0, 0.1745], ["Pt", "3a", 0, 0, 0.4205], ["Al", "3a", 0, 0, 0.754]], "relaxed_in": "r²SCAN+rVV10", "starting_structure": "a calculated one from the Alexandria database"}, "ground_state": {"method": "r²SCAN+rVV10", "program": "dft", "energy_above_hull_meV_per_atom": 28, "magnetic_order": "none"}, "notes_on_the_results": {"notes": ["By Löwdin's projections in the DFT code, Pt's d orbitals hold 9.11 electrons, and dxy + dx²−y² − (dxz + dyz)/2 − dz² is −0.07, with z along the axis of Vzz. These counts move charge from anions to cations, so they compare only between sites with like neighbours, and to about 0.03 electron. A positive imbalance makes Vzz more positive, but uneven p orbitals, which aren't counted, often outweigh it.", "The gradient at Pt is what is left of large parts that cancel.", "At Sr1, Sr2 and Al, a coarser mesh of k-points may change the gradient by up to a quarter, or by 0.04 × 10²¹ V/m² where it is small."]}, "run_times": {"this_property": ["r²SCAN+rVV10 single point with electric field gradients (4 atoms, 8,788 k-points): 1.8 min on 4 vCPUs (Intel Xeon).", "r²SCAN+rVV10 single point with electric field gradients on a coarser k-mesh as a check (4 atoms, 3,200 k-points): 95 s on 4 vCPUs (Intel Xeon).", "r²SCAN+rVV10 single point (4 atoms, 1,728 k-points): 32 s on 4 vCPUs (AMD EPYC).", "Together these used 16 vCPU-minutes."]}}